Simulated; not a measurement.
{"formula": "Cd2PtPuO6", "space_group": "C2/m", "property": "orbital make-up of the electronic states", "method": {"name": "r²SCAN+U (U = 1 eV on Pu), with Löwdin's projections of the states", "program": "dft", "known_error": "We haven't tested it with a U on an f shell, and without a U another choice of orbitals often changes a share by 10 to 60% of itself, and typically moves a centre by 0.1 eV, or by 0.3 for an early metal's d and 0.7 for a metal's p."}, "notes": ["The DFT code projects the states on free atoms' orbitals, made orthogonal by Löwdin's method, and our own script averages over energy, so counts and shares are approximate.", "A shell's centre is the mean energy of the middle 80% of its filled states, over all its element's atoms, and its marks are the means around their 10% and 90% points. Its count includes its share of the bonds, so a formally empty shell has one too.", "What a shell has below the lowest energy that is counted, as in the 2s bands of N, O and F, is left out, so its count can be short.", "In our tests against measurement (in arXiv:1505.05245 and arXiv:2007.11150), r²SCAN put the d states of Zn and Cd 1.6 to 3.2 eV too high.", "Energies are from the Fermi level, and states are counted down to −12 eV, or −17 for Cd 4d. A shell may have gaps between its marks, so its centre is a mean and needn't be a level. Weight in a distant band can pull a mark far out, and the centre too.", "The U lowers the filled states of the shell that it acts on and raises the empty ones, so these figures depend on its size.", "In reality the 5f states of Pu are much changed by spin–orbit coupling and by correlation, which are left out, so their figures are only a rough guide.", "Densities of states are of both spins, and are converged to about 5%, except beside narrow peaks and in dips. Those at the Fermi level are averaged over about 0.1 eV, so beside a steep edge they take in its tail.", "The rest of the states lies in shells that aren't named, such as most elements' outer s, or in no orbital, as between the atoms. Most metals' empty p shells aren't projected on, so their neighbours' counts and shares take in part of that weight.", "The d shell of Pu is wide enough to take in part of the neighbours' states, so its weight in the filled states and at the Fermi level can be too high.", "These states are calculated without spin–orbit coupling, which would split Pt 5d.", "The remaining notes are on the crystal's structure and ground state.", "The magnetic orders were compared without spin–orbit coupling, which is strong on Pt, and can change which is lowest.", "r²SCAN+U can choose the wrong magnetic order, or give one to a crystal that really has none."], "caution": "The crystal's structure or ground state is in some doubt; see the notes after the results.", "values": {"filled_shells": {"Cd 4d": {"electrons_per_atom": 9.9, "centre_eV": -7.72, "lower_mark_eV": -8.0, "upper_mark_eV": -6.0}, "Pt 5d": {"electrons_per_atom": 8.0, "centre_eV": -2.6, "lower_mark_eV": -6.0, "upper_mark_eV": -0.4}, "Pu 6d": {"electrons_per_atom": 1.6, "centre_eV": -4.55, "lower_mark_eV": -6.8, "upper_mark_eV": -2.4}, "Pu 5f": {"electrons_per_atom": 4.9, "centre_eV": -2.03, "lower_mark_eV": -4.1, "upper_mark_eV": -0.9}, "O 2p": {"electrons_per_atom": 4.8, "centre_eV": -3.66, "lower_mark_eV": -6.4, "upper_mark_eV": -1.5}}, "states_at_the_fermi_level_per_eV_per_atom": 0.23, "mean_states_per_eV_per_atom_in_ranges_from_the_fermi_level": {"−1.5 to 0 eV": 0.61, "−0.3 to 0 eV": 0.31, "0 to 0.3 eV": 0.27, "0 to 1.5 eV": 0.14}, "shares_at_the_fermi_level_percent": {"Pt 5d": 43, "O 2p": 37, "Pu 5f": 14, "Pu 6d": 1, "Cd 4d": 1, "the rest": 4}, "states_at_the_fermi_level_per_eV_per_atom_of_its_element": {"Cd 4d": 0.009, "Pt 5d": 1.0, "Pu 6d": 0.023, "Pu 5f": 0.32, "O 2p": 0.15}}, "structure": {"cell": {"a": 11.283, "b": 5.639, "c": 5.157, "beta": 118.64}, "sites": [["Cd", "4i", 0.2487, 0, 0.6844], ["Pt", "2a", 0, 0, 0], ["Pu", "2d", 0, 0.5, 0.5], ["O", "4i", 0.329, 0, 0.1604], ["O", "8j", 0.0942, 0.2327, 0.32]], "relaxed_in": "r²SCAN+U (U = 1 eV on Pu)", "starting_structure": "a calculated one from the Alexandria database"}, "ground_state": {"method": "r²SCAN+U", "program": "dft", "energy_above_hull_meV_per_atom": 186, "magnetic_order": "ferrimagnetic", "kind_of_order_is_decided_in_this_method": false}, "notes_on_the_results": {"notes": ["Within 1.5 eV of the Fermi level the density of states, per eV and atom and averaged over about 0.1 eV, is highest (0.97) at −1.40 eV. It stays above half of that from −1.73 to −1.27 eV, which reaches beyond those 1.5 eV. Unaveraged, it is under 0.002, as in a gap or a very light band, from about +0.63 to +1.23 eV.", "The remaining notes are on the crystal's structure and ground state.", "The ground state's moments on plutonium are the spins alone, without the orbital moments that spin–orbit coupling brings. The real moments on plutonium, and their order, may be quite different, or they may vanish.", "The magnetic order is undecided, since the lowest states are too close to rank with confidence.", "The electrons with a U may settle in several states, and this is the lowest that a search found in this cell.", "The crystal comes out as a metal with its U, which suits insulators: a U favours moments, and an order of charges or orbitals that would open a gap can be missed.", "Spin–orbit coupling takes the ground state's density of states at the Fermi level from 0.23 to 0.31 per eV per atom."]}, "run_times": {"this_property": ["r²SCAN+U single point with density of states (10 atoms, 392 k-points, 14×14×14 k-mesh for the density of states, spin-polarised): 2.5 min on 16 vCPUs (Intel Xeon)."]}}